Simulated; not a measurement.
{"compound": "Ga(C2H6Se)Cl3", "formula": "C2H6Cl3GaSe", "g_per_mol": 285.1, "ligands_with_charges_guessed_from_their_bond_lengths": {"C2H6Se": "C[Se]C, bound by 1 Se", "Cl": "[Cl-], bound by 1 Cl"}, "crystal": "The start is a measured structure (at 120 K, Gurnani et al., 2008, doi:10.1039/b810005e; COD 7004670). As it's used here, it's in Pbcm and is made of molecules, with 4 C2H6Cl3GaSe in a primitive cell.", "method": "Plane-wave PAW DFT in VASP 6.6.1, at 520 eV, without spin–orbit coupling. rev-vdW-DF2 relaxed the crystal, with its cell and in its starting symmetry unless a mode at Γ proved clearly unstable, and the free molecule. r²SCAN-D4, r²SCAN+rVV10 and, in all but the dearest crystals, PBE0-D4 are single points on those structures. The compound is taken to stay this crystal and to evaporate whole: melting, other crystal forms, the loss of a ligand and decomposition weren't calculated, so a value doesn't show that it can be sublimed. Each molecule is in a cube that keeps it over 9 Å from its images, with a dipole correction. The crystal's k-mesh is 3×2×2 for its energies, in a primitive cell of 6.2×10.4×12.6 Å. PBE0's exact exchange is cut off at 7 Å in both phases. No larger or smaller molecule was tried in the vapour. Every method shares rev-vdW-DF2's harmonic vibrations. The crystal has no thermal expansion or disorder, which overstates the entropy of sublimation and the pressure. The gas is ideal, with one conformer and any mirror image. Above its melting point the real pressure is the liquid's, which is lower. The vibrations come from finite differences, of 0.015 Å in the gas and 0.015 Å in the crystal, in a cell of 104 atoms at one k-point, with Phonopy and no dipole–dipole correction. Imaginary modes count as real, and none as under 8 cm⁻¹. By our own approximation, each group that can turn has a weak further spring, so that its entropy tends to a free rotor's and doesn't grow without limit.", "known_errors": ["In a check against measurements, rev-vdW-DF2 met our marks for enthalpies and temperatures, but missed our mark for changes between like compounds. They're mostly halides, carbonyls, cyclopentadienyls and β-diketonates, with no amide or alkoxide. Some vibrations, single points and gases' shapes were redone after its first scores.", "On 69 measured crystals the enthalpy's mean error was 13% in rev-vdW-DF2, 13% in r²SCAN-D4, 19% in r²SCAN+rVV10 and 11% in PBE0-D4, with biases of +8%, +3%, +17% and +3%. Part of that is the measurements', as two of one compound differ by 13% on average, in the 39 that have several. In rev-vdW-DF2 the change between 92 like pairs was off by 14 kJ/mol (81% of its mean size), with the right sign in 40 of the 53 changes of 10 kJ/mol or more.", "On 29, the kelvins at which a measured pressure is reached were off by 8%, 12%, 8% and 12%, in that order of methods, and the pressures by a mean 1.0, 1.6, 1.0 and 1.7 powers of ten. For the 16 metal-organics, hypothetical packings included, log10 of the calculated pressure over the measured one averaged +1.2, +1.9, +0.1 and +2.4, and 9 M(acac)3's entropies of sublimation were 12 to 20% too high, which r²SCAN+rVV10's high enthalpies offset.", "Hypothetical packings were off by 24% in 25 enthalpies and 15% in 6 temperatures, in rev-vdW-DF2. The worst temperature, ZrBr4's, was off by -44%.", "A second DFT program, our DFT code, repeated 44 early crystals' static energies on the same structures. It differed by a mean 1.5% in r²SCAN+rVV10, but was always lower in rev-vdW-DF2: by 4 to 7% for compounds with carbon, and by up to 18% for halides.", "In small crystals, 680 eV (six tested) or finer grids (five) moved the static energies by 0.6% at most. Another 3 Å on the least vacuum and the mesh's least repeat (eleven) moved them by up to 0.3%, or 2% in SbI3. A larger cell for the vibrations moved six crystals' entropies by up to 1.6%, and their lowest optical modes by up to 7%, but in 39 whose first cell had forces of over 0.04 eV/Å it moved the entropy by up to 6%, and in 17 of those a low mode by 10 to 58%. ", "For a random 30 early molecules of over 35 atoms, a longer search of the gas's shapes, from another seed, gained at most 0.6 kJ/mol (0.3% of the static energy). "], "spin": {"net_unpaired_electrons": "0", "about": "No other spin of the crystal's own molecule was calculated."}, "sublimation": [{"change": "Ga(C2H6Se)Cl3, crystal → Ga(C2H6Se)Cl3, gas", "static_energy_kJ_per_mol": {"rev-vdW-DF2": 103.0, "r²SCAN-D4": 98.5, "r²SCAN+rVV10": 105.8, "PBE0-D4": 106.1, "range": "7.6 kJ/mol, 7% of their mean size"}, "enthalpy_at_298_K_kJ_per_mol": {"rev-vdW-DF2": 97.5, "r²SCAN-D4": 93.0, "r²SCAN+rVV10": 100.2, "PBE0-D4": 100.6, "range": "7.6 kJ/mol, 8% of their mean size"}, "entropy_at_298_K_and_1_bar_J_per_mol_K": 207, "zero_point_change_kJ_per_mol": -3.7}], "vapour_pressure_over_the_crystal": {"°C": [25, 50, 100, 150], "log10_Pa": {"r²SCAN-D4": [-0.5, 0.8, 2.8, 4.3], "r²SCAN+rVV10": [-1.7, -0.4, 1.8, 3.4], "PBE0-D4": [-1.8, -0.4, 1.7, 3.4]}, "K_at_which_it_is_133_Pa_(1_Torr)": {"rev-vdW-DF2": 372, "r²SCAN-D4": 355, "r²SCAN+rVV10": 383, "PBE0-D4": 384, "range": "29 K, 8% of their mean size"}}, "parts_of_the_first_static_energy_kJ_per_mol": {"parting_the_rigid_molecules_in_rev-vdW-DF2": 123.0, "their_relaxing_in_the_gas_in_rev-vdW-DF2": -19.9, "the_D4_term_of_r²SCAN-D4": 43.7, "the_D4_term_of_PBE0-D4": 86.0}, "in_rev-vdW-DF2": {"mean_bonds_Å": {"measured": {"Ga–Cl": 2.164, "Ga–Se": 2.464}, "relaxed_crystal": {"Ga–Cl": 2.192, "Ga–Se": 2.497}, "gas": {"Ga–Cl": 2.168, "Ga–Se": 2.543}}, "crystal": {"density_g_per_cm3": 2.34, "short_contacts_between_molecules_Å": {"Cl···H": 2.76, "Cl···C": 3.48, "Cl···Cl": 3.54, "Ga···Cl": 4.01}, "lowest_optical_modes_at_Γ_cm-1": "12 14 26 32 36 38 44 45 47 48 52 54", "space_group": "Pbcm", "hall_symbol": "-P 2c 2b", "cell_Å_and_degrees": [6.185, 12.621, 10.369, 90.0, 90.0, 90.0], "fractional_sites": "Se 0.1311 0.6395 0.7500; Ga 0.0506 0.4456 0.7500; Cl 0.1841 0.3764 0.9265; Cl 0.6977 0.4255 0.7500; C 0.3453 0.6423 0.6096; H 0.4295 0.7185 0.6192; H 0.2554 0.6369 0.5188; H 0.4563 0.5753 0.6210"}, "gas": {"Ga(C2H6Se)Cl3": {"search": "The learned potential OrbMol-v2 relaxed 16 shaken starts, with any groups turned, and no other isomer tried. DFT relaxed the shape that it has in the crystal's start, and the potential's lowest. The second ended lower, by 8.8 kJ/mol.", "ligand_atoms_at_bonding_distance": "Ga has 3 Cl and 1 Se", "dipole_D": 6.64, "symmetry_within_0.3_Å": {"symmetry_number": 1}, "lowest_modes_cm-1": "33 63 82 110 113 120 134 147 157 163 197 210", "structure_Å": "Se 1.225 -0.662 1.008; Ga -0.526 0.512 -0.415; Cl -1.529 -1.141 -1.414; Cl 0.709 1.737 -1.702; Cl -1.711 1.514 1.094; C 1.962 -1.808 -0.410; C 0.025 -1.986 1.828; H 2.593 -2.570 0.059; H 2.558 -1.153 -1.057; H 1.130 -2.251 -0.970; H -0.614 -2.411 1.045; H 0.641 -2.750 2.315; H -0.576 -1.441 2.565"}}}, "run_times": ["r²SCAN single point on a molecule, to choose its spin, in VASP (13 atoms): 48 s on 16 vCPUs (AMD EPYC).", "rev-vdW-DF2 relaxation of a crystal and its cell in VASP (52 atoms): 245 s on 16 vCPUs (AMD EPYC).", "rev-vdW-DF2 force constants of a crystal by finite differences in VASP (104 atoms): 3,566 s on 16 vCPUs (AMD EPYC).", "phonons and free energies from the force constants, in Phonopy (52 atoms): 4 s on 4 vCPUs (AMD EPYC).", "single points on a crystal, up to r²SCAN+rVV10, in VASP (52 atoms): 268 s on 16 vCPUs (AMD EPYC).", "single points on a crystal, up to PBE0, in VASP (52 atoms): 1,378 s on 16 vCPUs (Intel Xeon).", "rev-vdW-DF2 single point on a molecule in its crystal's shape, in VASP (13 atoms): 64 s on 16 vCPUs (AMD EPYC).", "a search of a molecule's shapes, with the learned potential OrbMol-v2 (13 atoms): 18 s on 8 vCPUs (AMD EPYC).", "rev-vdW-DF2 relaxation of a molecule in VASP, 2 runs (13 atoms): 175 to 184 s each on 16 vCPUs (AMD EPYC).", "rev-vdW-DF2 force constants of a molecule by finite differences in VASP (13 atoms): 2,374 s on 16 vCPUs (Intel Xeon).", "single points on a molecule, up to r²SCAN+rVV10, in VASP (13 atoms): 202 s on 16 vCPUs (AMD EPYC).", "single points on a molecule, up to PBE0, in VASP (13 atoms): 85 s on 16 vCPUs (AMD EPYC)."]}